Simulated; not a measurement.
{"formula": "V3CS3", "space_group": "P2_1/m", "property": "electric field gradients and quadrupole couplings", "method": {"name": "r²SCAN", "program": "dft", "known_error": "In our tests on 74 crystals, none a known magnet or with a U, 83 quadrupole couplings lay typically 10% from the measured ones, but small ones can be far off, and in four salts with nearly degenerate d orbitals Fe's Mössbauer splittings were mostly 1.6 to 3 times too large."}, "notes": ["The gradients are for atoms at rest. Vzz is the tensor's principal value of largest size. A coupling is the size of eQVzz/h, for the isotope's tabulated quadrupole moment Q (Stone, IAEA, INDC(NDS)-0833, 2021). A site's number counts its element's sites in the structure's order.", "The gradients are those of the magnetic state, whose order, uneven filling of the orbitals or slight distortion can give a site a gradient or an asymmetry that the structure's symmetry forbids. Where it makes a site's atoms differ, the largest is given. An NQR line leaves out the hyperfine field of that order, which would split it.", "The remaining notes are on the crystal's structure and ground state.", "r²SCAN can give a metal moments that are too large, or that the real one lacks, and can choose the wrong order."], "caution": "Some of these results are doubtful; see the notes after them.", "structure": {"cell": {"a": 6.709, "b": 3.203, "c": 9.268, "beta": 91.09}, "sites": [["V", "2e", 0.0933, 0.25, 0.3945], ["V", "2e", 0.1249, 0.25, 0.8339], ["V", "2e", 0.6896, 0.25, 0.3744], ["C", "2e", 0.1139, 0.25, 0.6158], ["S", "2e", 0.1229, 0.25, 0.129], ["S", "2e", 0.6257, 0.25, 0.6199], ["S", "2e", 0.627, 0.25, 0.132]], "relaxed_in": "r²SCAN", "starting_structure": "a calculated one from the Alexandria database"}, "values": {"sites": {"V1": {"Vzz_1e21_V_per_m2": -1.23, "asymmetry": 0.24, "Vzz_axis": "at 85° to its shortest bond (to C)", "isotope": "51V", "quadrupole_coupling_size_MHz": 1.55, "highest_NQR_line_MHz": 0.33}, "V2": {"Vzz_1e21_V_per_m2": -2.67, "asymmetry": 0.47, "Vzz_axis": "along a", "isotope": "51V", "quadrupole_coupling_size_MHz": 3.36, "highest_NQR_line_MHz": 0.703}, "V3": {"Vzz_1e21_V_per_m2": -2.68, "asymmetry": 0.3, "Vzz_axis": "along c (towards a neighbouring S)", "isotope": "51V", "quadrupole_coupling_size_MHz": 3.37, "highest_NQR_line_MHz": 0.716}, "C": {"Vzz_1e21_V_per_m2": 0.46, "asymmetry": 0.69}, "S1": {"Vzz_1e21_V_per_m2": 4.11, "asymmetry": 0.66, "isotope": "33S", "quadrupole_coupling_size_MHz": 6.9, "highest_NQR_line_MHz": 3.69}, "S2": {"Vzz_1e21_V_per_m2": -4.3, "asymmetry": 0.78, "isotope": "33S", "quadrupole_coupling_size_MHz": 7.22, "highest_NQR_line_MHz": 3.96}, "S3": {"Vzz_1e21_V_per_m2": -3.11, "asymmetry": 0.04, "isotope": "33S", "quadrupole_coupling_size_MHz": 5.22, "highest_NQR_line_MHz": 2.61}}}, "ground_state": {"method": "r²SCAN", "program": "dft", "energy_above_hull_meV_per_atom": 188, "magnetic_order": "antiferromagnetic"}, "notes_on_the_results": {"notes": ["At V1, a coarser mesh of k-points changes the gradient by 6%.", "By Löwdin's projections, V1's d orbitals hold 3.79 electrons, and dxy + dx²−y² − (dxz + dyz)/2 − dz² is −0.09, with z along the axis of Vzz; V2's d orbitals hold 3.78 electrons, and dxy + dx²−y² − (dxz + dyz)/2 − dz² is −0.03, with z along the axis of Vzz; V3's d orbitals hold 3.79 electrons, and dxy + dx²−y² − (dxz + dyz)/2 − dz² is +0.08, with z along the axis of Vzz. These counts move charge from anions to cations, so they compare only between sites with like neighbours, and to about 0.03 electron. A positive imbalance makes Vzz more positive, but uneven p orbitals, which aren't counted, often outweigh it.", "At C, S1, S2 and S3, a coarser mesh of k-points may change the gradient by up to a quarter, or by 0.04 × 10²¹ V/m² where it is small."]}, "run_times": {"this_property": ["r²SCAN single point with electric field gradients, 2 runs (28 atoms, spin-polarised): 2.4 min (162 k-points) and 4.6 min (264 k-points) on 16 vCPUs (Intel Xeon).", "r²SCAN single point (28 atoms, 234 k-points, spin-polarised): 2.9 min on 16 vCPUs (Intel Xeon).", "Together these used 2.7 vCPU-hours."]}}